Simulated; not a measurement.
{"formula": "SrZrBi2", "space_group": "R-3m", "property": "band gap", "method": {"name": "HSE06, without phonons or spin–orbit coupling, but for the values that name the coupling", "program": "dft", "known_error": "In our tests HSE06 closed several narrow gaps, of up to 0.3 eV, and an optical one of 0.75 eV. A zero can also be false where the real crystal has a lower symmetry."}, "structure": {"cell": {"a": 4.363, "c": 23.074}, "sites": [["Sr", "3a", 0, 0, 0], ["Zr", "3b", 0, 0, 0.5], ["Bi", "6c", 0, 0, 0.2391]], "relaxed_in": "r²SCAN+rVV10", "starting_structure": "a calculated one from the Alexandria database"}, "values": {"band_gap_eV": 0.0, "band_gap_with_spin_orbit_eV": 0.0}, "ground_state": {"method": "r²SCAN+rVV10", "program": "dft", "energy_above_hull_meV_per_atom": 0, "band_gap_eV": 0.0, "band_gap_with_spin_orbit_eV": 0.0, "magnetic_order": "none"}, "notes_on_the_results": {"notes": ["When HSE06 is made self-consistent with spin–orbit coupling, there is still no gap.", "The remaining notes are on the crystal's structure and ground state.", "Spin–orbit coupling takes the ground state's density of states at the Fermi level from 0.21 to 0.26 per eV per atom."]}, "run_times": {"this_property": ["HSE06 single point with band energies (4 atoms, 108 k-points, bands at 2 k-points): 14 s on 16 vCPUs (AMD EPYC).", "r²SCAN+SOC single point with band energies (4 atoms, 256 k-points, with a search for the band edges over many further k-points): 9 s on 16 vCPUs (AMD EPYC).", "HSE06+SOC single point with band energies (4 atoms, 108 k-points, bands at 1 k-point): 61 s on 16 vCPUs (AMD EPYC).", "r²SCAN single point, 2 runs (4 atoms): 4 s (81 k-points) and 15 s (2,025 k-points) on 4 vCPUs (AMD EPYC).", "r²SCAN single point with band energies (4 atoms, 392 k-points, bands at 180 k-points): 16 s on 4 vCPUs (AMD EPYC).", "Together these used 25 vCPU-minutes."]}}